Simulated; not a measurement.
{"formula": "Ce(IO3)3", "space_group": "P2_1/c", "property": "magnetic ordering temperature, exchange couplings and magnons", "method": {"name": "r²SCAN fit to collinear orders' energies, with a classical Monte Carlo", "program": "The DFT code and UppASD 6.0.2", "known_error": "Our tests had too few crystals with such spins to give its error."}, "notes": ["These values belong to the calculated collinear order, which may well not be the real one, and another order would have others.", "The couplings are from the energies of collinear orders, with the relaxed crystal held. 12 runs were made, in cells of up to 104 atoms. The k-meshes have 15 to 24 points.", "The Curie–Weiss temperature is much rougher than an ordering temperature, and can have the wrong sign where couplings compete.", "With the same couplings, quantum spins S would have mean-field and Curie–Weiss temperatures (S + 1)/S times as large as these classical ones.", "The remaining notes are on the crystal's structure and ground state.", "r²SCAN leaves the 4f electron of trivalent Ce at the Fermi level, which can make an insulator a metal. A partly filled 4f shell has several states in r²SCAN, and a calculation can end in one that is up to 0.1 eV per atom above the lowest.", "r²SCAN can choose the wrong magnetic order, or give one to a crystal that really has none."], "caution": "Some of these results are doubtful; see the notes after them.", "values": {"curie_temperature_K": null}, "structure": {"cell": {"a": 8.904, "b": 5.999, "c": 16.895, "beta": 114.64}, "sites": [["Ce", "4e", 0.1388, 0.2341, 0.0993], ["I", "4e", 0.0703, 0.1871, 0.35], ["I", "4e", 0.3601, 0.6387, 0.5226], ["I", "4e", 0.415, 0.5929, 0.8008], ["O", "4e", 0.0613, 0.0488, 0.704], ["O", "4e", 0.0938, 0.0914, 0.4571], ["O", "4e", 0.0939, 0.6097, 0.6703], ["O", "4e", 0.136, 0.6002, 0.4908], ["O", "4e", 0.3321, 0.5912, 0.8822], ["O", "4e", 0.3419, 0.1802, 0.2549], ["O", "4e", 0.3595, 0.0854, 0.9476], ["O", "4e", 0.3724, 0.4968, 0.1331], ["O", "4e", 0.4042, 0.0273, 0.1197]], "relaxed_in": "r²SCAN", "starting_structure": "a measured one from the Crystallography Open Database"}, "ground_state": {"method": "r²SCAN", "program": "dft", "energy_above_hull_meV_per_atom": 19, "magnetic_order": "ferromagnetic", "kind_of_order_is_decided_in_this_method": false}, "notes_on_the_results": {"notes": ["Those differ slightly, which adds to the error of any difference between the runs, and can by itself fail a check.", "The fit is too poor for any of the figures below to be given as a value. Such a misfit comes from couplings of more than two spins, from orbitals that are filled differently in different orders, or from longer couplings than could be fitted.", "They are fitted to E = −Σ J e·e over pairs of unit vectors, so a positive J favours parallel spins. There are 6 couplings, out to 8.4 Å, which take in those of longer bonds. Of the couplings, 5 are too small to tell from none, and taken as none. The fit misses the energies by 0.06 meV per spin, where those energies span 0.37 meV per spin. The spins are Ce 1.0 μB, by the orders' net moments. Spin–orbit coupling is left out, and the functional describes the f moments of Ce badly, so what follows may be far from the truth.", "The chief couplings in meV, each with the first atom's number of such neighbours: Ce–Ce +0.13 (2 at 6.00 Å).", "All of one atom's couplings add up to: Ce +0.27 meV.", "In the model this order is stable against every small turn, so no spiral, canting or other order lies lower.", "In a classical Monte Carlo (UppASD) it orders at 0.02 K, against 1.0 K in mean field. Its couplings of over a twentieth of the strongest join the spins only into chains. The Monte Carlo's figure then rests on what little holds the order together, and on the shape of the sample that was simulated, so it isn't given as a value. Whether and where the real crystal orders would also depend on quantum fluctuations and on the anisotropy, which is left out. The Curie–Weiss temperature is +1.0 K for these classical spins.", "Magnons, by UppASD's linear spin-wave theory without anisotropy: their band is 1.1 meV wide, and some spins twist almost freely, at least in one direction, so no stiffness is given for the long waves.", "The remaining notes are on the crystal's structure and ground state.", "The magnetic order is undecided, since the lowest states are too close to rank with confidence.", "Beside the open 4f shell of trivalent Ce, the gap in r²SCAN usually opens at the 4f levels, and one of this size was typically a third of HSE06's in our tests."]}, "run_times": {"this_property": ["r²SCAN single point, 5 runs (spin-polarised): from 5.5 min (52 atoms, 24 k-points) to 13 min (104 atoms, 15 k-points) on 16 vCPUs (AMD EPYC), summing to 48 min.", "r²SCAN single point, 4 runs (104 atoms, spin-polarised): from 18 min (15 k-points) to 35 min (16 k-points) on 32 vCPUs (Intel Xeon), summing to 97 min.", "r²SCAN single point, 3 runs (spin-polarised): from 48 s (52 atoms, 24 k-points) to 2.2 min (104 atoms, 16 k-points) on 16 vCPUs (AMD EPYC), summing to 4.8 min.", "UppASD, classical Heisenberg Monte Carlo temperature scan with the model's ground state and spin waves (4 spins and 4 couplings per cell, supercells of some thousands of spins): 27 s on 16 vCPUs (AMD EPYC).", "Together these used 66 vCPU-hours."]}}